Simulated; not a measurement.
{"formula": "HfSi", "space_group": "Pnma", "property": "electron–phonon coupling and superconductivity", "method": {"name": "Harmonic phonons and their coupling to the electrons by linear response in r²SCAN, without spin–orbit coupling, and then the isotropic Eliashberg equations, with an assumed μ* of 0.13, the conventional value (arXiv:cond-mat/9604124), which we take at the phonons' root mean square energy", "program": "dft", "known_error": "In our tests on 39 superconductors it gave 0.3 to 5.5 times the measured transition temperature, and typically 1.3 times, on 20 its λ was typically 1.5 times the value inferred from experiment, and a few metals that hardly superconduct, or don't, got transitions of up to 12 K."}, "notes": ["The mesh of phonons stands for a supercell 11 Å wide. The electrons' smearing of 0.4 eV, with which the phonons were calculated, can hide a weak charge-density wave. For the sums over the Fermi surface, the phonons and their coupling were interpolated onto a much denser mesh.", "A transition temperature of zero means that none was found down to 0.1 K."], "values": {"electron_phonon_coupling_lambda": 0.14, "lambda_by_the_element_that_moves": {"Hf": 0.09, "Si": 0.05}, "three_lowest_branches_share_of_lambda_percent": 16, "most_strongly_coupled_share_of_the_zone_that_gives_half_of_lambda_percent": 31, "superconducting_temperature_K": 0.0, "superconducting_temperature_at_other_mu_star_K": {"0.10": 0, "0.16": 0}, "superconducting_temperature_anisotropic_K": 0.0, "sommerfeld_coefficient_with_phonon_enhancement_mJ_per_K2_per_mol_of_formula_units": 0.98, "states_of_both_spins_at_fermi_level_per_eV_per_atom": 0.18, "plasma_energy_eV": 2.9, "root_mean_square_fermi_speed_1e6_m_per_s": 0.56, "coupling_weighted_logarithmic_mean_phonon_energy_meV": 21, "coupling_weighted_root_mean_square_phonon_energy_meV": 28, "lambda_times_mean_square_phonon_energy_meV2": 110, "phonon_energy_below_which_half_of_lambda_lies_meV": 17, "highest_phonon_energy_meV": 52}, "structure": {"cell": {"a": 6.868, "b": 3.772, "c": 5.226}, "sites": [["Hf", "4c", 0.1755, 0.25, 0.1257], ["Si", "4c", 0.043, 0.25, 0.6392]], "relaxed_in": "r²SCAN", "starting_structure": "a measured one from the Crystallography Open Database"}, "ground_state": {"method": "r²SCAN", "program": "dft", "energy_above_hull_meV_per_atom": 0, "magnetic_order": "none"}, "notes_on_the_results": {"notes": ["With an eighth of the points on the mesh for the Fermi surface, λ comes out 6% lower. That is usually mostly the coarser mesh's own error, and no error bar. The full mesh's density of states is within 3% of the converged one. The phonons' own mesh wasn't refined. At q = (0, 0.5, 0), q = (0, 0.5, 0.5), q = (0.5, 0, 0), q = (0.5, 0, 0.5), q = (0.5, 0.5, 0) and q = (0.5, 0.5, 0.5) in the reciprocal axes of the cell that is given, where a distortion would double the primitive cell, the phonons are merely interpolated, so an instability there could be missed."]}, "run_times": {"this_property": ["r²SCAN single point, 2 runs (8 atoms): 4 s (72 k-points) and 17 s (630 k-points) on 4 vCPUs.", "r²SCAN relaxation (8 atoms, 280 k-points, 3 steps): 8 s on 4 vCPUs (AMD EPYC 9R45).", "r²SCAN DFPT electron–phonon coupling with its ground state, Boltzmann resistivity and Eliashberg equations (8 atoms, 324 k-points, 12-point q-mesh, 6,144-point fine k- and q-mesh): 78 min on 60 vCPUs (Intel Xeon).", "Together these used 78 vCPU-hours."]}}